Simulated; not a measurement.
{"formula": "ReGa4", "space_group": "Im-3m", "property": "Bader charges", "method": {"name": "r²SCAN, with Bader's analysis of the density", "program": "our DFT code", "known_error": "In our tests on over 100 crystals, our DFT code's and VASP's mean charges of an element differed by 0.01 e in the median, and by about 0.3 e at most, in perchlorates, where our DFT code's match a calculation with all the electrons."}, "notes": ["A Bader charge is not an oxidation state: in a salt it's usually smaller, and in an alloy it also counts how the atoms share the space.", "Our own script averages the atoms' charges, and gives any maximum of the density on a bond between two like atoms of a non-metal or metalloid to those atoms.", "Electrons between the atoms, as in an electride, count as an atom's unless the density has a maximum there.", "The values leave out spin–orbit coupling."], "structure": {"cell": {"a": 5.752}, "sites": [["Re", "2a", 0, 0, 0], ["Ga", "8c", 0.25, 0.25, 0.25]], "relaxed_in": "r²SCAN", "starting_structure": "a calculated one, made by putting other elements into a structure from the Materials Project or the Crystallography Open Database and relaxing it with the learned potential PET-OMat"}, "values": {"mean_charges_e": {"Re": -0.69, "Ga": 0.17}, "mean_basin_volumes_Å3": {"Re": 20.8, "Ga": 18.6}}, "ground_state": {"method": "r²SCAN", "program": "our DFT code", "energy_above_hull_meV_per_atom": 0, "magnetic_order": "none"}, "run_times": {"this_property": ["Our DFT code, r²SCAN single point with Bader charges (5 atoms, 10×10×10 k-mesh): 12 s on 4 vCPUs (AMD EPYC)."]}}